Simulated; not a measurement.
{"formula": "LaGaO3", "space_group": "Pnma", "property": "relaxed structure and ground state", "method": {"name": "vdW-DF-cx", "program": "VASP 6.6.1", "in_general": "The crystal is relaxed with density functional theory in VASP, a plane-wave PAW code, using vdW-DF-cx, a nonlocal van der Waals functional, with spin. DFT starts from a learned potential's guess (PET-MAD or PET-OMat) where that lies near the starting structure, and from the starting structure too where the guess goes far. A few collinear magnetic orders are tried wherever a moment survives, and the relaxation keeps the starting symmetry unless such an order lowers it. All this is at 0 K, for perfectly ordered crystals, without zero-point energy, spin–orbit coupling or a Hubbard U. VASP gives the energies, forces and stresses, and our own optimiser moves the atoms and the cell, with the stress corrected for the finite cutoff."}, "structure": {"cell": {"a": 5.505, "b": 7.786, "c": 5.518}, "sites": [["La", "4c", 0.0265, 0.25, 0.4938], ["Ga", "4a", 0, 0, 0], ["O", "4c", -0.0109, 0.25, 0.9271], ["O", "8d", 0.2204, 0.5392, 0.7211]], "relaxed_in": "vdW-DF-cx", "starting_structure": "a measured one from the Crystallography Open Database", "before_relaxation": {"space_group": "Pnma", "cell": {"a": 5.49, "b": 7.771, "c": 5.523}, "sites": [["La", "4c", 0.0175, 0.25, 0.4964], ["Ga", "4a", 0, 0, 0], ["O", "4c", 0.005, 0.25, 0.9335], ["O", "8d", 0.219, 0.5371, 0.72]]}}, "values": {"volume_Å3_per_atom": 11.82, "density_g_per_cm3": 7.21, "formation_energy_eV_per_atom": -2.835, "band_gap_eV": 3.67, "least_direct_gap_eV": 3.79, "magnetic_order": "none"}, "measured": ["Measured at an unlisted temperature: a = 5.490 Å, b = 7.771 Å and c = 5.523 Å (Vasylechko et al., Materials Research Bulletin 35, 333, 2000; COD 1526869). The relaxed volume is 0.4% larger. In the measured cell, the relaxed fractional coordinates put every atom within 0.10 Å of its measured place."], "notes_on_the_results": {"notes": ["Relaxed LaGaO₃: space group Pnma, 20 atoms in the primitive cell, 11.82 Å³ per atom, 7.21 g/cm³", "Neighbours: La has 9 O at 2.40 to 2.99 Å [3 more O at 3.13 to 3.22 Å]. Ga has 6 O (2 at 1.98 and 4 at 1.99 Å) [GaO₆ octahedron]. O1 has 2 Ga at 1.99 Å (156° apart) and 3 La (1 at 2.40, 1 at 2.58 and 1 at 2.99 Å). O2 has 2 Ga at 1.98 and 1.99 Å (158° apart) and 3 La (1 at 2.44, 1 at 2.63 and 1 at 2.79 Å). The shortest La–Ga distance is 3.25 Å, La–La 3.85 Å and Ga–Ga 3.89 Å.", "Formation energy: −2.835 eV per atom, from double hcp La (space group P6_3/mmc), α-Ga (space group Cmce) and O₂ molecules.", "Magnetism: no moments survive from a start with parallel spins.", "Band gap (vdW-DF-cx): 3.67 eV, indirect, from the zone-boundary point k = (0.5, 0, 0.5) to Γ. The least direct gap is 3.79 eV, at Γ. Here k is in the reciprocal axes of the conventional cell."]}, "run_times": {"this_calculation": ["VASP, vdW-DF-cx single point, 2 runs (20 atoms): 86 s (24 k-points, spin-polarised, light settings) and 3.0 min (96 k-points) on 32 vCPUs (AMD EPYC).", "The learned potential PET-OMat, finite-difference Hessian to precondition DFT's relaxation (20 atoms): 11 s on 4 vCPUs (Intel Xeon).", "VASP, vdW-DF-cx relaxation (20 atoms, 24 k-points, 7 steps): 8.8 min on 32 vCPUs (AMD EPYC).", "VASP, vdW-DF-cx single point with band energies (20 atoms, 36 k-points, bands at 83 k-points): 5.0 min on 32 vCPUs (Intel Xeon).", "Together these used 9.7 vCPU-hours."]}}